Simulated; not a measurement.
{"title": "A matched pair for the selective deposition of HfO₂: HfCp(NMe₂)₃, with triazole as the inhibitor, on W(110) and on Si₃N₄", "precursor": "HfCp(NMe₂)₃ [(cyclopentadienyl)tris(dimethylamido)hafnium]", "inhibitor": "triazole [1,2,4-triazole]", "co-reactant": "H₂O [water]", "series": ["Selective deposition: each precursor, after triazole [1,2,4-triazole], on two surfaces. The first is bare W(110), and the second is amorphous Si₃N₄ with 4.3 NH₂ and 4.3 NH per nm²", "Selective deposition: HfCp(NMe₂)₃ [(cyclopentadienyl)tris(dimethylamido)hafnium], after each inhibitor, on two surfaces. The first is bare W(110), and the second is amorphous Si₃N₄ with 4.3 NH₂ and 4.3 NH per nm²"], "method": "Plane-wave PAW DFT, on periodic slabs. Learned potentials quenched any glass and proposed the poses and paths, and r²SCAN+rVV10 refined the lowest, so it gives the structures, bond lengths and charges. The other functionals' energies are single points on those structures, with hybrids only where the slab has a gap. A lower pose or path may exist, and only a few sorts of first reaction were searched. On a layer those were up to three sorts at what is left of the surface, and one attack on the inhibitor.", "known_errors": "Such calculations failed our test of whether they predict a measured selectivity. A kinetic rule, which we fixed beforehand, turned their energies into a call of growth on one surface, on the other, or with no selectivity. It was right for 22 of 50 published cases (44%), where always saying “no selectivity” is right for 25. Of the 25 selective cases it got 6 and had 3 backwards, and it called 9 of the other 25 selective. Where all the functionals agreed it was right for 19 of 38. On 24 further cases it got 11, as does that same guess. This tests the slabs, the energies and that rule together, and says nothing of any one energy's accuracy. The simpler comparisons of rates that are given here weren't tested themselves, and neither they nor the methods' agreement should be read as a forecast of whether or where a film grows. Each surface is one small, ideal patch, which is taken to stay as it is. A rate is that of the most reactive site that was found, however scarce, so a face with few such sites can seem as reactive as one with many. Steps, grain boundaries, dirt, later reactions, the precursor's decomposition in the gas and the growth of nuclei are left out, so a ratio of first steps' rates isn't a film's selectivity. This method's transition states missed our check against measurements: r²SCAN+rVV10 put 18 of 19, mostly of small molecules on silicon and metals, lower against the gas than experiments do, and was off by 0.38 eV on average (76% of their mean size, or 3.7 decades in a rate at 250 °C), and rev-vdW-DF2 by 0.30 eV (59%). A second check judged r²SCAN+rVV10's mean errors by pass marks that we fixed beforehand. Its measurements are mostly of small molecules, and its desorptions mostly of weakly bound ones, near 200 K. The 55 free-energy barriers to desorption from metals were 22% off, mostly too high, which passes, but is no better than guessing one value for all (rev-vdW-DF2 was 30% off, mostly too low, and misses). Without Au and Ag r²SCAN+rVV10's error is 32%, which would miss. The 31 on bare oxides and graphite were 18% off, which passes (rev-vdW-DF2 was 29% off, and misses). The 20 prefactors of desorption were 1.5 decades off, mostly too high, which only just passes, but is no better than guessing one value for all. The 16 free-energy barriers to a first reaction on metals were 26% off, mostly too low, which misses (rev-vdW-DF2 was 26% off, mostly too low, and misses). The 14 free-energy barriers to a layer's decomposition on metals were 51% off, mostly too high, which misses, and is no better than guessing one value for all (rev-vdW-DF2 was 50% off, and misses). The worst was four times too high, in a perfect layer that left its fragments no free site, and 3 more layers gave no value. The 10 chances that a precursor reacts at a collision were 4.2 decades off, too high in 8, which misses, and is no better than guessing one value for all (rev-vdW-DF2 was 4.0 decades off, too high in 8, and misses). About half of those references are our estimates from the dose that saturates a face, whereas the calculation is for its best site. The 12 chances that H₂ or CH₄ reacts at a collision with a metal were 1.6 decades off, too high in 12, which passes (rev-vdW-DF2 was 1.0 decades off, too high in 10, and passes). The 43 full layers' densities were 27% off, which misses. On metals the outcome was right for 42 of 43 molecules that react on heating, and 18 of 27 that leave whole, which misses. Another 5 of its slowest cases hadn't ended. No rate was checked for a precursor of Mo, Ru or Hf, on a native oxide, or for any precursor on a layer. The Si₃N₄ slab isn't in its lowest form. The values here count from the slab as it was prepared, unless they say otherwise.", "definitions": "Energies are electronic ones, in eV, with no zero-point term. A binding energy, a top and a reaction energy count from the surface and the molecule apart, and are negative where they lie lower. A reaction's top is its highest saddle, or what stands in for one, and its products may lie higher still. Its barrier is that top above the whole molecule's bound state, as it's given. No barrier was searched between that state and the gas or a path's start, so the desorption barrier is taken as the binding's size. A reaction's values are those of the site where its path was followed, and its product may lie lower at another. A table of the fastest reaction's rates takes each method's own fastest at each temperature. But on a layer each reaction's way in from the gas was followed too, and gives the top where it's the harder step. A layer's loss counts from the intact layer, with any co-reactant apart. It's that of one of the better-held molecules, so a weaker one may go sooner, and the last ones later. A method that has no value for it is given r²SCAN+rVV10's in the fates. Those and the uptakes are a freshly dosed layer's, before any co-reactant. A star marks what is bound to the surface, and ·H a molecule or ligand that has taken up a hydrogen.", "rates": {"about": "Rates are by transition-state theory, from each named method's energies on r²SCAN+rVV10's structures, with a value for each temperature. The spread is the range of the methods' logarithms. rev-vdW-DF2 and optB88-vdW are close kin, so their agreement shows little. Gases are ideal, with their translation, rigid rotation, symmetry number and spin. Calculated vibrations are r²SCAN+rVV10's harmonic ones, of the whole molecule and of the surface's light atoms that it engages. A small imaginary one counts as real, and any under 50 cm⁻¹ is raised to that. Estimated vibrations come from a rule of ours, which turns a gas's rigid motions into soft vibrations and is fitted to calculated ones, so their prefactors are only typical ones. On 919 calculated states, most of them outside that fit, it misses the free energy's thermal part by 12% on average (about 13-fold in a rate at 280 °C), and by far more with bulky ligands, so it's shifted to match a like calculated state where there is one. For a bulky precursor that is bonded or reacting on an insulator's layer, that shift instead comes from fits of ours to how tightly its structure is held, made on about 4,000 calculated states. With each face left out in turn, they miss those states' thermal part by 5% on average (about threefold in a rate at 250 °C). They're less sure in the most crowded states, and at a top that is no saddle. On a conductor's layer the same fits are used, and are less sure, since they were made on insulators. They're corrected there by half of their mean miss on the clean face, for that precursor or else for others. Every site is taken to cover 0.2 nm², to match the calculated one, to ignore its neighbours and to trap each molecule that strikes it while it's empty. Desorption follows from that by detailed balance. “At once” marks a constant over kT/h, about 10¹³ s⁻¹, where this theory fails and no spread is given. A reaction's rate is how fast an unreacted site is converted for good, if that were its only reaction. A product can fall back until its by-product leaves, or until a further step uses it up, which is assumed to take a second. Only the time that a site spends unreacted is counted, so a rate can exceed that step's. A reaction with no barrier, whose product lies below the bound molecule, is taken straight from the gas, with no wait as that molecule, so its rate is an upper limit. A layer's group that leaves as a molecule counts as lost only once it's in the gas. An H atom that splits off an arriving molecule on a metal is assumed not to return. The rate includes the wait for a molecule, so it can't exceed the collisions, and methods that all reach that limit may still differ on the barrier. Tunnelling, other conformers and a weakly bound molecule's free gliding are left out, so the spread isn't the whole error. These are single steps on an ideal face, and not rates of growth.", "celsius": [150, 250, 350], "pressures_Pa": {"precursor": 10, "inhibitor": 100, "co-reactant": 100}}, "surfaces": {"W(110)": {"is": "bare W(110)", "work_function_eV": {"r²SCAN+rVV10": 4.99}}, "Si₃N₄": {"is": "amorphous Si₃N₄ with 4.3 NH₂ and 4.3 NH per nm²", "note": "This is one patch of 1.2 nm² of one glass, whose sites differ from each other and from other patches'. Its top has tetrahedra that share an edge, which may be unusually reactive.", "slab's_band_edges_from_the_vacuum_eV": {"r²SCAN+rVV10": {"highest_filled": -4.53, "lowest_empty": -0.76}, "HSE06-D3(BJ)": {"highest_filled": -5.15, "lowest_empty": -0.75}}}}, "precursor_on_the_clean_surfaces": {"W(110)": {"cell": "1.13 nm², 64 atoms before the gas, 3×3 k-points and 510 eV", "doubts": ["Some of these results are doubtful; see the notes after them."], "whole_molecule": {"held_by": "3 bonds between its Hf and the face's W, 7 bonds between its C and the face's W and 2 bonds between its N and the face's W", "shortest_distances_Å": {"its Hf to the face's W": 2.91, "its C to the face's W": 2.22, "its N to the face's W": 2.3}, "its_most_stretched_bond": "Hf–C, by 90%", "bader_charge_of_the_bound_molecule_e": -1.34, "binding_energy_eV": {"r²SCAN+rVV10": -4.46, "rev-vdW-DF2": -3.85, "optB88-vdW": -3.6, "spread": "0.86 eV (19%)"}, "vibrations": "calculated", "desorption": {"log10_prefactor_per_second_at_250_C": 22.3, "log10_rate_constant_per_second": {"r²SCAN+rVV10": [-31.5, -21.2, -14.2], "rev-vdW-DF2": [-24.2, -15.3, -9.3], "optB88-vdW": [-21.2, -12.9, -7.2], "spread": [10.3, 8.3, 7.0]}}}, "fastest_reaction_by_r²SCAN+rVV10_at_250_C": {"equation": "HfCp(NMe₂)₃ → C₁₁H₂₂HfN₃* + H*, by C–H scission", "doubts": ["Its top is the highest structure on the lowest way through all that DFT's search calculated, and may be no true saddle.", "Some of these results are doubtful; see the notes after them."], "sort": "scission of one of its C–H bonds", "lengths_at_its_top_Å": {"C–H, parting": 1.48}, "bader_charge_of_the_gas's_atoms_at_its_end_e": -2.16, "barrier_eV": {"r²SCAN+rVV10": 0.51, "rev-vdW-DF2": 0.52, "optB88-vdW": 0.62, "spread": "0.11 eV (22%)"}, "vibrations": "calculated", "log10_prefactor_per_second_at_250_C": 12.9, "notes_on_the_results": {"doubts": ["An approximate top stands in for its transition state, so its rate is rough.", "On its path the molecule comes near its periodic image, so the values include that contact."]}}, "log10_rate_of_the_fastest_reaction_per_site_per_second": {"r²SCAN+rVV10": [4.1, 4.1, 4.0], "rev-vdW-DF2": [4.1, 4.1, 4.0], "optB88-vdW": [4.1, 4.1, 4.0], "spread": [0.0, 0.0, 0.0]}, "other_reactions": [{"equation": "HfCp(NMe₂)₃ → Hf(C₅H₅)(NMe₂)₂* + NMe₂*", "doubts": ["Some of these results are doubtful; see the notes after them."], "notes_on_the_results": {"doubts": ["On its path the molecule comes near its periodic image, so the values include that contact.", "Its reaction energy is that of a lower form of the product, to which no way was calculated."]}}, {"equation": "HfCp(NMe₂)₃ → Hf(NMe₂)₃* + C₅H₅*", "no_result": "DFT followed it, but its top, its product or its rate was unsound, so its values are left out. As calculated it wasn't clearly faster than those that are given, though it might be."}], "notes_on_the_results": {"doubts": ["The bound molecule comes within 2.2 Å of its periodic image, so its energy includes that contact.", "The bound molecule has a bond far longer than in the gas (Hf–C, by 90%), so it's only loosely called whole. Its binding, and the barriers that count from it, are those of a molecule that has already opened or partly come apart."]}}, "Si₃N₄": {"cell": "1.16 nm², 105 atoms before the gas, 1×1 k-points and 510 eV", "doubts": ["Some of these results are doubtful; see the notes after them."], "whole_molecule": {"held_by": "1 hydrogen bond between its N and the face's H", "shortest_distances_Å": {"its N to the face's H": 2.15}, "bader_charge_of_the_bound_molecule_e": 0.0, "binding_energy_eV": {"r²SCAN+rVV10": -1.09, "rev-vdW-DF2": -0.96, "optB88-vdW": -1.28, "HSE06-D3(BJ)": -1.22, "ωB97M-V": -1.21, "spread": "0.32 eV (29%)"}, "vibrations": "calculated", "desorption": {"log10_prefactor_per_second_at_250_C": 19.2, "log10_rate_constant_per_second": {"r²SCAN+rVV10": [7.5, 9.8, 11.3], "rev-vdW-DF2": [9.1, 11.1, 12.3], "optB88-vdW": [5.3, 8.0, 9.8], "HSE06-D3(BJ)": [6.1, 8.6, 10.3], "ωB97M-V": [6.1, 8.6, 10.3], "spread": [3.8, 3.1, 2.5]}}}, "fastest_reaction_by_r²SCAN+rVV10_at_250_C": {"equation": "N–H* + HfCp(NMe₂)₃ → N–Hf(C₅H₅)(NMe₂)₂* + HNMe₂", "sort": "exchange of its NMe₂ with the face's N–H", "lengths_at_its_top_Å": {"N–H, parting": 1.25, "H–N, forming": 1.35, "Hf–N, forming": 2.56}, "barrier_eV": {"r²SCAN+rVV10": 0.61, "rev-vdW-DF2": 0.66, "optB88-vdW": 0.67, "HSE06-D3(BJ)": 0.62, "ωB97M-V": 0.67, "spread": "0.06 eV (10%)"}, "reaction_energy_with_the_by_product_in_the_gas_eV": {"r²SCAN+rVV10": -0.83, "rev-vdW-DF2": -0.72, "optB88-vdW": -0.96, "HSE06-D3(BJ)": -1.06, "ωB97M-V": -1.0, "spread": "0.34 eV (41%)"}, "desorption_barrier_of_the_by_product_eV": {"r²SCAN+rVV10": 0.34, "rev-vdW-DF2": 0.2, "optB88-vdW": 0.33, "HSE06-D3(BJ)": 0.26, "ωB97M-V": 0.4, "spread": "0.20 eV (59%)"}, "vibrations": "calculated", "log10_prefactor_per_second_at_250_C": 11.1}, "log10_rate_of_the_fastest_reaction_per_site_per_second": {"r²SCAN+rVV10": [1.5, 0.4, -0.4], "rev-vdW-DF2": [-0.6, -1.3, -1.8], "optB88-vdW": [3.0, 1.6, 0.7], "HSE06-D3(BJ)": [2.8, 1.5, 0.6], "ωB97M-V": [2.2, 1.0, 0.2], "spread": [3.6, 2.9, 2.5]}, "other_reactions": [{"equation": "N–H* + HfCp(NMe₂)₃ → N–Hf(NMe₂)₃* + CpH", "doubts": ["Some of these results are doubtful; see the notes after them."], "r²SCAN+rVV10": {"reaction_energy_with_the_by_product_in_the_gas_eV": -0.12}, "notes_on_the_results": {"doubts": ["On its path the molecule comes near its periodic image, so the values include that contact."]}}, {"equation": "HfCp(NMe₂)₃ → HfC₁₁H₂₃N₃*, with new covalent bonds", "no_result": "DFT followed it, but its top, its product or its rate was unsound, so its values are left out. As calculated it wasn't clearly faster than those that are given, though it might be."}], "notes_on_the_results": {"doubts": ["The search for poses also met a reacted state at about -1.5 eV in r²SCAN+rVV10, below the bound molecule and every product on the surface that is given. No path to it is given, so the molecule may be held more firmly than these values and rates suggest."]}}}, "inhibitor_on_the_clean_surfaces": {"W(110)": {"cell": "1.13 nm², 64 atoms before the gas, 3×3 k-points and 510 eV", "whole_molecule": {"held_by": "3 bonds between its N and the face's W and 5 bonds between its C and the face's W", "shortest_distances_Å": {"its N to the face's W": 2.11, "its C to the face's W": 2.38}, "its_most_stretched_bond": "C–N, by 11%", "bader_charge_of_the_bound_molecule_e": -1.19, "binding_energy_eV": {"r²SCAN+rVV10": -2.57, "rev-vdW-DF2": -2.18, "optB88-vdW": -2.04, "spread": "0.53 eV (21%)"}, "vibrations": "calculated", "desorption": {"log10_prefactor_per_second_at_250_C": 18.7, "log10_rate_constant_per_second": {"r²SCAN+rVV10": [-11.9, -6.0, -2.1], "rev-vdW-DF2": [-7.2, -2.2, 1.2], "optB88-vdW": [-5.6, -0.9, 2.2], "spread": [6.3, 5.1, 4.3]}}}, "fastest_reaction_by_r²SCAN+rVV10_at_250_C": {"equation": "triazole → C₂H₂N₃* + H*, by C–H scission", "doubts": ["Some of these results are doubtful; see the notes after them."], "sort": "scission of one of its C–H bonds", "bader_charge_of_the_gas's_atoms_at_its_end_e": -1.47, "vibrations": "calculated", "notes_on_the_results": {"doubts": ["No barrier was found on the path to its product, so its rate is an upper limit.", "Its path starts from a shallow minimum 0.97 eV above the bound molecule in r²SCAN+rVV10, so a molecule that has settled needs at least that much."]}}, "log10_rate_of_the_fastest_reaction_per_site_per_second": {"r²SCAN+rVV10": [5.5, 5.4, 5.4], "rev-vdW-DF2": [5.5, 5.4, 5.4], "optB88-vdW": [5.5, 5.4, 5.4], "spread": [0.0, 0.0, 0.0]}, "other_reactions": [{"equation": "triazole → C₂H₃N₃*, with its ring open", "doubts": ["Some of these results are doubtful; see the notes after them."], "notes_on_the_results": {"doubts": ["Its reaction energy is that of a lower form of the product, to which no way was calculated."]}}, {"equation": "triazole → C₂H₂N₃* + H*, by N–H scission", "doubts": ["Some of these results are doubtful; see the notes after them."], "notes_on_the_results": {"doubts": ["Its reaction energy is that of a lower form of the product, to which no way was calculated."]}}]}, "Si₃N₄": {"cell": "1.16 nm², 105 atoms before the gas, 1×1 k-points and 510 eV", "whole_molecule": {"held_by": "1 hydrogen bond between its H and the face's N and 2 hydrogen bonds between its N and the face's H", "shortest_distances_Å": {"its H to the face's N": 1.88, "its N to the face's H": 2.15}, "its_most_stretched_bond": "N–H, by 3%", "bader_charge_of_the_bound_molecule_e": -0.04, "binding_energy_eV": {"r²SCAN+rVV10": -1.09, "rev-vdW-DF2": -1.03, "optB88-vdW": -1.14, "HSE06-D3(BJ)": -1.12, "ωB97M-V": -1.11, "spread": "0.11 eV (10%)"}, "vibrations": "calculated", "desorption": {"log10_prefactor_per_second_at_250_C": 17.2, "log10_rate_constant_per_second": {"r²SCAN+rVV10": [5.4, 7.7, 9.2], "rev-vdW-DF2": [6.2, 8.3, 9.7], "optB88-vdW": [4.8, 7.2, 8.8], "HSE06-D3(BJ)": [5.0, 7.3, 8.9], "ωB97M-V": [5.1, 7.5, 9.0], "spread": [1.4, 1.1, 0.9]}}}, "fastest_reaction_by_r²SCAN+rVV10_at_250_C": {"equation": "NH₂* + triazole → C₂H₂N₃* + NH₃", "doubts": ["Some of these results are doubtful; see the notes after them."], "sort": "condensation of its N–H with the face's N–H group", "lengths_at_its_top_Å": {"N–H, parting": 2.97, "H–N, forming": 1.01, "Si–N, forming": 1.86}, "barrier_eV": {"r²SCAN+rVV10": 1.41, "rev-vdW-DF2": 1.33, "optB88-vdW": 1.35, "HSE06-D3(BJ)": 1.44, "ωB97M-V": 1.42, "spread": "0.11 eV (8%)"}, "desorption_barrier_of_the_by_product_eV": {"r²SCAN+rVV10": 0.46, "rev-vdW-DF2": 0.43, "optB88-vdW": 0.48, "HSE06-D3(BJ)": 0.46, "ωB97M-V": 0.48, "spread": "0.05 eV (11%)"}, "vibrations": "calculated", "log10_prefactor_per_second_at_250_C": 12.4, "notes_on_the_results": {"doubts": ["Another proposed path, which might be lower, came to nothing in DFT."]}}, "log10_rate_of_the_fastest_reaction_per_site_per_second": {"r²SCAN+rVV10": [-2.3, -3.6, -2.9], "rev-vdW-DF2": [-3.3, -3.3, -2.7], "optB88-vdW": [-2.2, -2.4, -2.0], "HSE06-D3(BJ)": [-2.9, -3.5, -2.9], "ωB97M-V": [-2.4, -3.4, -2.8], "spread": [1.1, 1.2, 0.9]}, "other_reactions": [{"equation": "triazole → C₂H₂N₃* + H*, by N–H scission, opening one of the face's Si–N bonds", "doubts": ["Some of these results are doubtful; see the notes after them."], "notes_on_the_results": {"doubts": ["At 250 °C its product mostly falls back.", "Its top has no imaginary vibration among the atoms that were moved, so it's very flat, or needs more of the face to move.", "A path with a saddle 0.12 eV lower was passed over, for its poorer product or its other stages."]}}]}}, "inhibitor_layers": {"W(110)": {"form": "a layer of C₂H₃N₃ from triazole, held by N–W and C–W bonds (triazole → C₂H₃N₃*)", "doubts": ["Some of these results are doubtful; see the notes after them."], "molecules_in_the_cell": 4, "molecules_per_nm2": 2.7, "height_Å": 2.8, "bonds_to_the_face": {"C–W": {"for_each_molecule": 2.8, "mean_Å": 2.37}, "N–W": {"for_each_molecule": 6.0, "mean_Å": 2.14}}, "share_of_the_face_hidden_from_above": 0.72, "widest_opening_from_above_Å": 3.0, "widest_opening_with_one_missing_Å": 5.7, "energy_of_adding_the_first_eV": {"r²SCAN+rVV10": -5.58, "rev-vdW-DF2": -5.03, "optB88-vdW": -4.9, "spread": "0.68 eV (12%)"}, "notes_on_the_results": {"doubts": ["Its first molecule's energy is -5.58 eV in r²SCAN+rVV10, where the separate calculation of its reactions on the clean face gave -5.13, at another site or in another pose or cell."]}}, "Si₃N₄": {"form": "a layer of C₂H₂N₃ from triazole, held by N–Si bonds, in place of some of the face's NH₂ (triazole + NH₂* → C₂H₂N₃* + NH₃)", "molecules_in_the_cell": 4, "molecules_per_nm2": 3.4, "height_Å": 2.7, "bonds_to_the_face": {"N–Si": {"for_each_molecule": 1.0, "mean_Å": 1.78}}, "hydrogen_bonds": {"the face's N–H to its N": {"for_each_molecule": 1.2, "mean_Å": 2.07}}, "share_of_the_face_hidden_from_above": 0.63, "widest_opening_from_above_Å": 3.5, "widest_opening_with_one_missing_Å": 4.9, "face's_protons_left_in_the_cell": {"N–H": 7}, "energy_of_adding_the_first_eV": {"r²SCAN+rVV10": -0.5, "rev-vdW-DF2": -0.5, "optB88-vdW": -0.57, "HSE06-D3(BJ)": -0.56, "ωB97M-V": -0.54, "spread": "0.07 eV (14%)"}, "loss_by_heat": {"equation": "C₂H₂N₃* + H* → triazole", "doubts": ["Some of these results are doubtful; see the notes after them."], "top_eV": {"r²SCAN+rVV10": 1.73, "rev-vdW-DF2": 1.68, "optB88-vdW": 1.72, "HSE06-D3(BJ)": 1.77, "ωB97M-V": 1.8, "spread": "0.12 eV (7%)"}, "note": "In r²SCAN+rVV10 its top is crossed far faster than this, and the rate is set by the escape of what leaves.", "reaction_energy_with_the_by_product_adsorbed_eV": {"r²SCAN+rVV10": 1.72, "rev-vdW-DF2": 1.67, "optB88-vdW": 1.7, "HSE06-D3(BJ)": 1.74, "ωB97M-V": 1.73, "spread": "0.07 eV (4%)"}, "reaction_energy_with_the_by_product_in_the_gas_eV": {"r²SCAN+rVV10": 3.76, "rev-vdW-DF2": 3.52, "optB88-vdW": 3.67, "HSE06-D3(BJ)": 3.88, "ωB97M-V": 3.84, "spread": "0.36 eV (10%)"}, "vibrations": "calculated", "log10_rate_per_molecule_per_second": {"r²SCAN+rVV10": [-26.1, -17.7, -12.0], "rev-vdW-DF2": [-23.2, -15.4, -10.1], "optB88-vdW": [-24.9, -16.8, -11.3], "HSE06-D3(BJ)": [-27.4, -18.8, -13.0], "ωB97M-V": [-27.0, -18.4, -12.7], "spread": [4.2, 3.4, 2.9]}, "notes_on_the_results": {"doubts": ["A stretch of its way has no located saddle, and a higher one may lie there.", "The layer is crowded, in that its weakest molecule gains 0.5 eV less than a lone one in r²SCAN+rVV10. Any one molecule's loss can relieve that, so a fast loss may only thin the layer."]}}, "loss_by_H₂O": {"equation": "C₂H₂N₃* + H₂O → triazole + OH*", "doubts": ["Some of these results are doubtful; see the notes after them."], "top_eV": {"r²SCAN+rVV10": 1.52, "rev-vdW-DF2": 1.54, "optB88-vdW": 1.55, "HSE06-D3(BJ)": 1.75, "ωB97M-V": 1.67, "spread": "0.23 eV (15%)"}, "reaction_energy_with_the_by_product_in_the_gas_eV": {"r²SCAN+rVV10": -0.28, "rev-vdW-DF2": -0.27, "optB88-vdW": -0.19, "HSE06-D3(BJ)": -0.15, "ωB97M-V": -0.19, "spread": "0.13 eV (46%)"}, "vibrations": "calculated", "log10_rate_per_molecule_per_second": {"r²SCAN+rVV10": [-17.1, -13.6, -11.3], "rev-vdW-DF2": [-17.3, -13.8, -11.4], "optB88-vdW": [-17.4, -13.9, -11.5], "HSE06-D3(BJ)": [-19.8, -15.9, -13.2], "ωB97M-V": [-18.8, -15.1, -12.5], "spread": [2.7, 2.3, 1.9]}, "notes_on_the_results": {"doubts": ["Another proposed path, which might be lower, came to nothing in DFT.", "A stretch of its way has no located saddle, and a higher one may lie there.", "One of its bonds parts where no saddle was located, so its saddle is that of another stage.", "The layer is crowded, in that its weakest molecule gains 0.5 eV less than a lone one in r²SCAN+rVV10. Any one molecule's loss can relieve that, so a fast loss may only thin the layer."]}}, "notes_on_the_results": {"doubts": ["By r²SCAN+rVV10 this form wouldn't be taken up in 100 s at 100 Pa and then stay for a second, between 100 and 300 °C, so the layer may not form."]}}}, "precursor_on_a_full_layer": {"W(110)": {"not_searched": ["No further reaction was searched, since in the learned potential the precursor reacts freely with the face itself."], "whole_molecule": {"held_by": "no bond or hydrogen bond, going by distances", "shortest_distances_Å": {"its N to an inhibitor's H": 2.3}, "height_of_its_Hf_above_the_undisturbed_layer's_highest_heavy_atom_Å": 3.3, "bader_charge_of_the_bound_molecule_e": -0.01, "binding_energy_eV": {"r²SCAN+rVV10": -1.21, "rev-vdW-DF2": -1.08, "optB88-vdW": -1.37, "spread": "0.29 eV (24%)"}, "vibrations": "estimated", "desorption": {"log10_prefactor_per_second_at_250_C": 19.1, "log10_rate_constant_per_second": {"r²SCAN+rVV10": [6.0, 8.6, 10.2], "rev-vdW-DF2": [7.6, 9.8, 11.3], "optB88-vdW": [4.1, 7.0, 8.9], "spread": [3.5, 2.8, 2.4]}}}, "fastest_reaction_by_r²SCAN+rVV10_at_250_C": {"equation": "HfCp(NMe₂)₃ → C₁₁H₂₂HfN₃* + H*, by C–H scission", "doubts": ["Some of these results are doubtful; see the notes after them."], "sort": "scission of one of its C–H bonds", "lengths_at_its_top_Å": {"C–H, parting": 1.82}, "barrier_eV": {"r²SCAN+rVV10": 0.82, "rev-vdW-DF2": 0.88, "optB88-vdW": 0.96, "spread": "0.14 eV (17%)"}, "reaction_energy_eV": {"r²SCAN+rVV10": -0.52, "rev-vdW-DF2": -0.38, "optB88-vdW": -0.6, "spread": "0.22 eV (42%)"}, "vibrations": "estimated", "log10_prefactor_per_second_at_250_C": 12.0, "notes_on_the_results": {"doubts": ["By r²SCAN+rVV10 at 250 °C its H could return within a second, so its rate holds only if that H is carried off.", "Its product has a HfC₁₁H₂₂N₃ with no bond to the face or the layer. Whether that would stay wasn't calculated."]}}, "log10_rate_of_the_fastest_reaction_per_site_per_second": {"r²SCAN+rVV10": [2.7, 1.5, 0.8], "rev-vdW-DF2": [0.4, -0.3, -0.8], "optB88-vdW": [2.7, 1.8, 1.0], "spread": [2.3, 2.1, 1.8]}}, "Si₃N₄": {"note": "These take the layer as given, though r²SCAN+rVV10 doesn't show it to stay at 150 or 250 or 350 °C.", "cell": "1.16 nm², with 121 atoms in the slab and its layer, 1×1 k-points and a cutoff of 510 eV", "not_searched": ["The clean face's reaction HfCp(NMe₂)₃ → HfC₁₁H₂₃N₃*, with new covalent bonds wasn't searched here.", "The clean face's reaction N–H* + HfCp(NMe₂)₃ → N–Hf(NMe₂)₃* + CpH wasn't searched here."], "whole_molecule": {"held_by": "bonding of its Hf to an inhibitor's N", "shortest_distances_Å": {"its Hf to an inhibitor's N": 2.56}, "height_of_its_Hf_above_the_undisturbed_layer's_highest_heavy_atom_Å": 2.1, "bader_charge_of_the_bound_molecule_e": 0.0, "binding_energy_eV": {"r²SCAN+rVV10": -0.86, "rev-vdW-DF2": -0.74, "optB88-vdW": -1.06, "HSE06-D3(BJ)": -0.82, "ωB97M-V": -0.98, "spread": "0.32 eV (37%)"}, "vibrations": "estimated", "desorption": {"log10_prefactor_per_second_at_250_C": 20.0, "log10_rate_constant_per_second": {"r²SCAN+rVV10": [11.1, 12.8, "at once"], "rev-vdW-DF2": [12.5, "at once", "at once"], "optB88-vdW": [8.7, 10.9, 12.3], "HSE06-D3(BJ)": [11.6, "at once", "at once"], "ωB97M-V": [9.6, 11.6, 12.9], "spread": [3.8, null, null]}}}, "fastest_reaction_by_r²SCAN+rVV10_at_250_C": {"equation": "N–H* + HfCp(NMe₂)₃ → N–Hf(C₅H₅)(NMe₂)₂* + HNMe₂", "doubts": ["Some of these results are doubtful; see the notes after them."], "sort": "exchange of its NMe₂ with the face's N–H", "lengths_at_its_top_Å": {"N–H, parting": 1.41, "H–N, forming": 1.21, "Hf–N, forming": 4.25}, "barrier_eV": {"r²SCAN+rVV10": 0.62, "rev-vdW-DF2": 0.68, "optB88-vdW": 0.65, "HSE06-D3(BJ)": 0.65, "ωB97M-V": 0.62, "spread": "0.06 eV (10%)"}, "reaction_energy_with_the_by_product_in_the_gas_eV": {"r²SCAN+rVV10": -0.24, "rev-vdW-DF2": 0.02, "optB88-vdW": -0.3, "HSE06-D3(BJ)": -0.25, "ωB97M-V": -0.51, "spread": "0.53 eV (221%)"}, "vibrations": "calculated and estimated", "log10_prefactor_per_second_at_250_C": 12.3, "notes_on_the_results": {"doubts": ["Its saddle wasn't followed down to the reactants and the products.", "In DFT its products didn't keep the equation's bonds while they lay together on the surface, so only their energy apart is given."]}}, "log10_rate_of_the_fastest_reaction_per_site_per_second": {"r²SCAN+rVV10": [-1.5, -2.0, -2.3], "rev-vdW-DF2": [-3.7, -3.7, -3.7], "optB88-vdW": [0.5, -0.3, -0.9], "HSE06-D3(BJ)": [-2.4, -2.7, -2.9], "ωB97M-V": [-0.1, -0.8, -1.3], "spread": [4.2, 3.4, 2.8]}}}, "precursor_on_a_layer_with_one_molecule_missing": {"W(110)": {"not_searched": ["No further reaction was searched, since in the learned potential the precursor reacts freely with the face itself."], "whole_molecule": {"held_by": "bonding of its C to the face's W", "shortest_distances_Å": {"its C to the face's W": 2.14}, "height_of_its_Hf_above_the_undisturbed_layer's_highest_heavy_atom_Å": 2.1, "bader_charge_of_the_bound_molecule_e": -1.0, "binding_energy_eV": {"r²SCAN+rVV10": -2.44, "rev-vdW-DF2": -2.13, "optB88-vdW": -2.08, "spread": "0.36 eV (15%)"}, "vibrations": "estimated", "desorption": {"log10_prefactor_per_second_at_250_C": 20.5, "log10_rate_constant_per_second": {"r²SCAN+rVV10": [-9.0, -3.3, 0.5], "rev-vdW-DF2": [-5.2, -0.3, 3.0], "optB88-vdW": [-4.6, 0.2, 3.4], "spread": [4.4, 3.5, 2.9]}}}, "fastest_reaction_by_r²SCAN+rVV10_at_250_C": {"equation": "HfCp(NMe₂)₃ → C₁₁H₂₂HfN₃* + H*, by C–H scission", "sort": "scission of one of its C–H bonds", "lengths_at_its_top_Å": {"C–H, parting": 1.58}, "barrier_eV": {"r²SCAN+rVV10": 0.62, "rev-vdW-DF2": 0.53, "optB88-vdW": 0.5, "spread": "0.12 eV (19%)"}, "top_eV": {"r²SCAN+rVV10": -1.83, "rev-vdW-DF2": -1.59, "optB88-vdW": -1.58, "spread": "0.25 eV (14%)"}, "reaction_energy_eV": {"r²SCAN+rVV10": -3.29, "rev-vdW-DF2": -2.86, "optB88-vdW": -2.82, "spread": "0.47 eV (14%)"}, "vibrations": "estimated", "log10_prefactor_per_second_at_250_C": 13.8}, "log10_rate_of_the_fastest_reaction_per_site_per_second": {"r²SCAN+rVV10": [4.1, 4.1, 4.0], "rev-vdW-DF2": [4.1, 4.1, 4.0], "optB88-vdW": [4.1, 4.1, 4.0], "spread": [0.0, 0.0, 0.0]}}}, "comparison": {"about": "These are calculated steps on ideal slabs, and no forecast of whether or where a film grows, even where the methods agree. A rule that we built on such steps called 22 of 50 published cases of selective deposition rightly (44%), where always saying “no selectivity” gets 25. What follows comes from the same states as the rates above. The precursor's uptake is how often an empty site gains it for at least a second. Where the bound molecule stays that long, every collision is assumed to count, less any that a calculated saddle before that state turns back. Otherwise it's the collisions times the chance of its likeliest reaction that leaves its central atom there. It has a range where a product can fall back or carry that atom off, or where the whole molecule, if it ignored its neighbours, would fill most sites but leaves within a second, as the further step that uses that state up takes a second or no time. Where r²SCAN+rVV10 has a by-product leave within that second, its calculated exit is the further step, and gives no range. By our own criterion the inhibitor stays where a lone molecule takes the layer's form within 100 s at 100 Pa, and then can't return to the gas within a second. A form that loses an H to a metal, or an acidic one to a bare metallic nitride's N or a metal's adsorbed O (whose hop to the metal is assumed), stays instead unless it's over 0.2 eV uphill in free energy, with that H adsorbed or gone as H₂ at 0.1 Pa, and always where we lack the H's energy. The layer is then taken to be complete, unless heat removes one of its molecules, or takes one over the top of a scission on a metal (other than a β hydrogen's), within a second, which may only thin it, and the precursor then has no rate. Nor has it where a form that wouldn't last crosses such a top, or loses one of two fragments other than H, sooner than it returns to the gas. Otherwise, where no form stays the surface is taken to be clean, though a few molecules may still break there, and where only another form does, whose layer wasn't calculated, the precursor has no rate. A layer is full by our own cut-off on what a further molecule gains, and a missing molecule's site is as it was before the inhibitor came. Further bonds, cross-links and reactions of a molecule's leftover ligands are left out, and only a few sorts of loss were searched. A form that has given off a by-product is assumed not to return, though on a hydroxylated oxide it might, by taking a neighbouring OH's proton.", "the_inhibitor's_fate": {"W(110)": {"note": "These leave out its decomposition, which has no calculated rate.", "r²SCAN+rVV10": ["stays unless it decomposes", "stays unless it decomposes", "stays unless it decomposes"], "rev-vdW-DF2": ["stays unless it decomposes", "stays unless it decomposes", "stays unless it decomposes"], "optB88-vdW": ["stays unless it decomposes", "stays unless it decomposes", "stays unless it decomposes"]}, "Si₃N₄": {"r²SCAN+rVV10": ["reacts too slowly to stay", "reacts too slowly to stay", "reacts too slowly to stay"], "rev-vdW-DF2": ["reacts too slowly to stay", "reacts too slowly to stay", "reacts too slowly to stay"], "optB88-vdW": ["reacts too slowly to stay", "reacts too slowly to stay", "stays"], "HSE06-D3(BJ)": ["reacts too slowly to stay", "reacts too slowly to stay", "reacts too slowly to stay"], "ωB97M-V": ["reacts too slowly to stay", "reacts too slowly to stay", "reacts too slowly to stay"]}}, "log10_of_the_precursor's_uptake_on_W(110)_over_that_on_Si₃N₄": {"without the inhibitor": {"r²SCAN+rVV10": [2.6, 3.7, 4.4], "rev-vdW-DF2": [4.7, 5.4, 5.8], "optB88-vdW": [1.1, 2.4, 3.3], "spread": [3.6, 3.0, 2.5]}}, "at_250_C": {"the inhibitor": "By r²SCAN+rVV10, on W(110) the inhibitor stays unless it decomposes, and on Si₃N₄ it reacts too slowly to stay. On W(110) the layer's form comes from scission of its N–N bond, but a lone molecule mostly reacts by scission of one of its C–H bonds, from which no way to that form was calculated. On W(110) one more molecule would still lower the free energy, by about 1.8 eV, so a real layer is probably denser, and may block better. On W(110) no rate is given for the layer's loss by heat or H₂O. On Si₃N₄ the inhibitor would react in about 10^3.6 s, so a longer dose or a slightly lower barrier would leave some of it.", "without the inhibitor": "By r²SCAN+rVV10, on W(110) the precursor binds by 4.5 eV and stays, and is assumed to be taken up at every collision, which is an upper limit, as any barrier on its way in is left out. On W(110) its bound state already has a bond far longer than in the gas, and so is partly reacted. On Si₃N₄ the precursor is taken up by reacting (N–H* + HfCp(NMe₂)₃ → N–Hf(C₅H₅)(NMe₂)₂* + HNMe₂), at about 10^0 s⁻¹. On Si₃N₄ a reaction whose path wasn't found could be faster. Its calculated uptake is at least tenfold faster on W(110) by all 3 methods. It's over 1 s⁻¹ on both by r²SCAN+rVV10 and optB88-vdW."}}}